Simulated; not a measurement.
{"formula": "Gd2B3C2", "space_group": "Cmmm", "property": "plasma frequency and Fermi velocity", "method": {"name": "r²SCAN", "program": "The DFT code and BoltzTraP2 26.3.1", "known_error": "In our tests on 28 metals, its plasma frequencies missed the measured ones by 13% in the median and were mostly too high, most of all in the magnets Fe and FeSn, at 1.7 and 2.6 times the measured."}, "notes": ["BoltzTraP2 interpolated the bands from 537 irreducible k-points. The sums over the Fermi surface are at 300 K, without spin–orbit coupling. The plasma frequency is Drude's, unscreened. All electrons are taken to have one mean free path λ, which isn't calculated. Correlations that make electrons heavier are left out.", "These are the figures of the magnetic order that is given, and can change much with that order.", "The remaining notes are on the crystal's structure and ground state.", "r²SCAN can choose the wrong magnetic order in a metal."], "values": {"plasma_frequency_eV": 3.57, "rms_fermi_velocity_1e5_m_per_s": 5.18, "resistivity_times_mean_free_path_1e-16_ohm_m2": 21.9, "lowest_plasma_frequency_eV": 3.28, "highest_plasma_frequency_eV": 3.8, "resistivity_times_mean_free_path_along_best_axis_1e-16_ohm_m2": 19.1, "resistivity_times_mean_free_path_along_worst_axis_1e-16_ohm_m2": 24.6}, "structure": {"cell": {"a": 3.431, "b": 13.664, "c": 3.719}, "sites": [["Gd", "4i", 0, 0.1342, 0], ["B", "2c", 0.5, 0, 0.5], ["B", "4j", 0, 0.2828, 0.5], ["C", "4j", 0, 0.395, 0.5]], "relaxed_in": "r²SCAN", "starting_structure": "a calculated one from the Materials Project"}, "ground_state": {"method": "r²SCAN", "program": "dft", "energy_above_hull_meV_per_atom": 0, "magnetic_order": "antiferromagnetic"}, "notes_on_the_results": {"notes": ["The plasma frequency is 3.80 eV along a, 3.61 along b and 3.28 along c, with a root mean square of 3.57.", "The resistivity times λ is 19.1 × 10⁻¹⁶ Ω m² along a, 22.8 along b and 24.6 along c, with a harmonic mean of 21.9."]}, "run_times": {"this_property": ["r²SCAN single point with band energies, 5 runs (14 atoms, 540 k-points, spin-polarised): from 13 s (bands at 96 k-points) to 29 s (bands at 537 k-points) on 16 vCPUs (AMD EPYC), summing to 1.9 min.", "BoltzTraP2, band interpolation and Boltzmann transport, 3 runs (14 atoms, 12 bands): from 6 s (96 irreducible k-points) to 8 s (537 irreducible k-points) on 4 vCPUs (AMD EPYC), summing to 21 s.", "Together these used 33 vCPU-minutes."]}}